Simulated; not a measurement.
{"series": "Ir(CH2CCH2)*, on the clean faces of conductors", "what_changes": "the face", "about": "These values are gathered from the members' own records, and the series may have further members that aren't given here. A pair of members is compared in the methods that have both. The methods disagree on it if two put it in opposite orders, each by more than any stated margin, and it's otherwise too close to tell if one is within that margin. Signs are counted likewise. A percentage is null where the mean size is within the margin. Agreement between methods doesn't show that they're right.", "quantities": [{"quantity": "the energy of Ir(solid) + 3 CH4(g) → Ir(CH2CCH2)* + 4 H2(g), in eV", "methods_and_checks": ["Plane-wave PAW DFT. rev-vdW-DF2 made the structures and vibrations, from starts that learned potentials proposed, and r²SCAN+rVV10, optB88-vdW and RPBE are single points on those structures. optB88-vdW is close kin to rev-vdW-DF2, so their agreement shows little, and RPBE has no dispersion, so it binds large fragments too weakly. A star marks what is adsorbed. Each fragment is alone in its cell on a clean face, where a film that grows is crowded and rough. Energies are electronic, with no zero-point energy unless they say so. Against 9 binding energies of H, O and small molecules on Ru, Rh and Ir, derived from measurements, the mean absolute error was 0.33 eV (29% of the mean size) in rev-vdW-DF2, 0.49 (43%) in r²SCAN+rVV10, 0.33 (29%) in optB88-vdW and 0.29 (25%) in RPBE. In rev-vdW-DF2, all of them were too strong. RPBE's error is mostly that of NH₃ and two alkanes, which it binds too weakly or not at all. In rev-vdW-DF2, 7 differences between them of over 0.2 eV (0.61 on average) were 25% off, and 100% had the right sign. So rev-vdW-DF2 missed our pass mark (0.2 eV and 25%, with differences under 50% off and 85% right in sign). Trends between faces are barely tested. No measured case had a halogen, a precursor or a large ligand, or was on Mo or a compound. In all 26 whole reactions that were checked against tabulated enthalpies (of metal halides, carbonyls and RuO₄), all four methods put the way from the gaseous precursor to the film too far uphill, by a mean 1.6 to 1.9 eV a molecule (47% to 57% of the mean size). Their spread doesn't show this error, and how it's shared among the steps is unknown."], "members": [{"member": "Ir(111)", "rev-vdW-DF2": 3.74, "r²SCAN+rVV10": 3.99, "optB88-vdW": 3.69, "RPBE": 4.73}, {"member": "Ir(211)", "rev-vdW-DF2": 2.11, "r²SCAN+rVV10": 2.24, "optB88-vdW": 2.15, "RPBE": 3.12}, {"member": "IrSi(011)", "rev-vdW-DF2": 3.43, "r²SCAN+rVV10": 3.68, "optB88-vdW": 3.44, "RPBE": 4.36}], "agreement": {"margin": 0.05, "all methods but RPBE": {"on_each_member's_sign": {"agree": 3, "disagree": 0}, "on_each_pair's_order": {"agree": 3, "disagree": 0}}, "all methods": {"on_each_member's_sign": {"agree": 3, "disagree": 0}, "on_each_pair's_order": {"agree": 3, "disagree": 0}}, "r²SCAN+rVV10 against rev-vdW-DF2": {"on_each_member's_sign": {"agree": 3, "disagree": 0}, "on_each_pair's_order": {"agree": 3, "disagree": 0}, "mean_difference": 0.21, "mean_absolute_difference_as_percent_of_the_mean_size": 6.8, "mean_absolute_difference_in_changes_between_members_as_percent_of_their_mean_size": 7.4}, "optB88-vdW against rev-vdW-DF2": {"on_each_member's_sign": {"agree": 3, "disagree": 0}, "on_each_pair's_order": {"agree": 3, "disagree": 0}, "mean_difference": 0.0, "mean_absolute_difference_as_percent_of_the_mean_size": 1.1, "mean_absolute_difference_in_changes_between_members_as_percent_of_their_mean_size": 5.5}, "RPBE against rev-vdW-DF2": {"on_each_member's_sign": {"agree": 3, "disagree": 0}, "on_each_pair's_order": {"agree": 3, "disagree": 0}, "mean_difference": 0.977, "mean_absolute_difference_as_percent_of_the_mean_size": 31.6, "mean_absolute_difference_in_changes_between_members_as_percent_of_their_mean_size": 4.9}}}]}